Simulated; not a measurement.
{"formula": "SrO2", "space_group": "Pnma", "property": "band gap", "method": {"name": "HSE06, without phonons or spin–orbit coupling, but for the values that name the coupling", "program": "dft", "known_error": "In our tests on crystals other than halides to which it gave 4 to 6 eV, HSE06 missed 14 measured band gaps by 0.4 eV on average, nearly always too narrow, and 28 edges of absorption by as much, either way."}, "notes": ["Whether the gap is direct is left open, since the calculated cell is nearly 4 copies of a smaller one, whose bands it folds together.", "The remaining notes are on the crystal's structure and ground state.", "The crystal's structure is within 0.1 Å of space group Immm."], "caution": "The crystal's structure or ground state is in some doubt; see the notes after the results.", "structure": {"cell": {"a": 8.462, "b": 4.895, "c": 4.402}, "sites": [["Sr", "4c", 0.125, 0.25, 0.2428], ["O", "4c", 0.3706, 0.25, 0.5742], ["O", "4c", 0.3797, 0.25, 0.9137]], "relaxed_in": "r²SCAN", "starting_structure": "a calculated one from the Alexandria database"}, "values": {"band_gap_eV": 4.25, "gap_type": null, "least_direct_gap_eV": null, "band_gap_with_spin_orbit_eV": 4.25}, "ground_state": {"method": "r²SCAN", "program": "dft", "energy_above_hull_meV_per_atom": 23, "band_gap_eV": 2.74, "magnetic_order": "none"}, "notes_on_the_results": {"notes": ["Spin–orbit coupling doesn't change the gap in r²SCAN on this structure, and so is taken not to change HSE06's.", "The remaining notes are on the crystal's structure and ground state.", "The crystal's relaxation moved far from the starting structure.", "The crystal lies 23 meV per atom above another structure of this formula, one from OQMD in space group C2/c.", "Another structure of this formula, a measured one (COD 1010114) in space group I4/mmm, lies 13 meV per atom below the crystal."]}, "run_times": {"this_property": ["HSE06 single point with band energies (12 atoms, 75 k-points, bands at 6 k-points): 23 s on 16 vCPUs (AMD EPYC).", "r²SCAN+SOC single point with band energies (12 atoms, 48 k-points, with a search for the band edges over many further k-points): 7 s on 16 vCPUs (AMD EPYC).", "Together these used 8.0 vCPU-minutes.", "Of these, the runs added for a study of the band edges with spin–orbit coupling (methods run: r²SCAN+SOC) used 1.9 vCPU-minutes.", "A calculation may also rest on runs that weren't added for it."]}}